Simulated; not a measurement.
{"material": "amorphous GaScO₃ on 4H-SiC", "family": "amorphous insulators on GaN and silicon carbide", "design": {"channel": "4H-SiC", "host": "Ga", "guest": "Sc", "share": 0.5, "nitrogen": 0}, "what": "one periodic stack of amorphous GaScO₃ and 4H-SiC(0001), with two interfaces", "formula": "Ga21Sc21C120H24O75Si120", "method": "Quenched from the melt with the learned potential PET-MAD, and partly relaxed in r²SCAN with the channel's inner planes held. The barriers use this stack's line-up, HSE06 edges for the channel, and dielectric-dependent PBE0 edges for the vibrating glass. The channel is two mirrored halves, whose backs are capped with hydrogen and face each other across a gap.", "check_against_measurements": {"summary": "Barriers for holes were compared with 18 photoemission values from three groups, mostly of simple oxides on GaN. A change of insulator within one group's values was 0.63 eV off, against 1.03 eV for predicting no change, but among the metal oxides alone it was hardly better than predicting no change. Barriers for electrons failed the same check (1.6 eV off, no better than no change), and oxynitrides, the interface's own dipole and the other properties are unchecked.", "properties": {"barrier for holes": {"bar": "missed, with an error in a change of 0.63 eV, where 0.5 was allowed and predicting no change gives 1.03", "least_change_taken_as_resolved": "0.65 eV"}}, "failed": {"barrier for electrons": "an error in a change of 1.63 eV, against a bar of 0.50 and 1.60 for predicting no change"}}, "known_limit": "Against 12 measured cases on GaN and SiC, ten of this method's conduction edges were within about 0.8 eV, as often high as low. MgO's was about 3 eV too low, and that of an oxide of Al and Ti 1.5 eV too high. So a change in the barrier for electrons between insulators was no better than predicting none.", "caveats": ["By our own rule, a cell is partly crystallised if its cations' strongest Bragg peak is over half a perfect crystal's. Glassy ones have 0.15 to 0.4 of it, and some lie between.", "The hybrid's gaps of these glasses can miss those of real films by about 2 eV either way. Silica's is 9.9 eV against a measured 8.9 (Afanas'ev and Stesmans, 2000), and MgO's barriers on GaN are 2.3 eV for holes and 0.1 for electrons, against a measured 1.2 and 2.8 (Supardan and colleagues, 2019)."], "quench_ps": 13.8, "partly_crystallised": false, "strongest_bragg_peak_of_the_cations": 0.37, "barriers_ev": {"electrons": 0.481, "holes": 1.81}, "r2scan_gap_at_one_k_point_ev": 2.644, "largest_force_left_ev_angstrom": 0.07, "structure_from_learned_potential": {"lattice_angstrom": [[9.228, 5.328, 0.0], [-9.228, 5.328, 0.0], [0.0, 0.0, 44.734]], "sites_fractional": [["Si", 0.0028, 0.5012, 0.613], ["Si", 0.169, 0.8382, 0.6131], ["Si", 0.0007, 0.9994, 0.6132], ["Si", 0.1699, 0.3353, 0.6126], ["Si", 0.3324, 0.6694, 0.6121], ["Si", 0.3394, 0.1718, 0.6121], ["Si", 0.5023, 0.5057, 0.6129], ["Si", 0.6668, 0.8359, 0.6112], ["Si", 0.5011, 0.0047, 0.6119], ["Si", 0.6665, 0.3342, 0.6126], ["Si", 0.8353, 0.6741, 0.614], ["Si", 0.8348, 0.1717, 0.6114], ["C", 0.1666, 0.67, 0.599], ["C", 0.3348, 0.0031, 0.5982], ["C", 0.1684, 0.167, 0.5994], ["C", 0.3352, 0.5037, 0.5985], ["C", 0.4995, 0.836, 0.5984], ["C", 0.5028, 0.3385, 0.5987], ["C", 0.6688, 0.6703, 0.5983], ["C", 0.8358, 0.0032, 0.599], ["C", 0.6673, 0.1699, 0.5977], ["C", 0.8347, 0.5036, 0.6004], ["C", 0.0017, 0.8352, 0.5988], ["C", 0.0026, 0.3357, 0.5982], ["Si", 0.1664, 0.6672, 0.5565], ["Si", 0.3334, 0.0004, 0.5562], ["Si", 0.1667, 0.1663, 0.5567], ["Si", 0.3337, 0.5007, 0.5564], ["Si", 0.4996, 0.8335, 0.5562], ["Si", 0.5004, 0.3342, 0.5564], ["Si", 0.6671, 0.6671, 0.5563], ["Si", 0.8341, 0.0005, 0.5564], ["Si", 0.6665, 0.1673, 0.5559], ["Si", 0.8336, 0.5008, 0.557], ["Si", 0.0001, 0.8334, 0.5565], ["Si", 0.0005, 0.3338, 0.5562], ["C", 0.1667, 0.5, 0.5424], ["C", 0.3333, 0.8333, 0.5424], ["C", 0.1667, 1.0, 0.5424], ["C", 0.3333, 0.3333, 0.5424], ["C", 0.5, 0.6667, 0.5424], ["C", 0.5, 0.1667, 0.5424], ["C", 0.6667, 0.5, 0.5424], ["C", 0.8333, 0.8333, 0.5424], ["C", 0.6667, 1.0, 0.5424], ["C", 0.8333, 0.3333, 0.5424], ["C", 0.0, 0.6667, 0.5424], ["C", 0.0, 0.1667, 0.5424], ["Si", 0.1667, 0.5, 0.5], ["Si", 0.3333, 0.8333, 0.5], ["Si", 0.1667, 1.0, 0.5], ["Si", 0.3333, 0.3333, 0.5], ["Si", 0.5, 0.6667, 0.5], ["Si", 0.5, 0.1667, 0.5], ["Si", 0.6667, 0.5, 0.5], ["Si", 0.8333, 0.8333, 0.5], ["Si", 0.6667, 1.0, 0.5], ["Si", 0.8333, 0.3333, 0.5], ["Si", 0.0, 0.6667, 0.5], ["Si", 0.0, 0.1667, 0.5], ["C", 0.1667, 0.6667, 0.4859], ["C", 0.3333, 0.0, 0.4859], ["C", 0.1667, 0.1667, 0.4859], ["C", 0.3333, 0.5, 0.4859], ["C", 0.5, 0.8333, 0.4859], ["C", 0.5, 0.3333, 0.4859], ["C", 0.6667, 0.6667, 0.4859], ["C", 0.8333, 0.0, 0.4859], ["C", 0.6667, 0.1667, 0.4859], ["C", 0.8333, 0.5, 0.4859], ["C", 0.0, 0.8333, 0.4859], ["C", 0.0, 0.3333, 0.4859], ["Si", 0.1667, 0.6667, 0.4437], ["Si", 0.3333, 0.0, 0.4437], ["Si", 0.1667, 0.1667, 0.4437], ["Si", 0.3333, 0.5, 0.4437], ["Si", 0.5, 0.8333, 0.4437], ["Si", 0.5, 0.3333, 0.4437], ["Si", 0.6667, 0.6667, 0.4437], ["Si", 0.8333, 0.0, 0.4437], ["Si", 0.6667, 0.1667, 0.4437], ["Si", 0.8333, 0.5, 0.4437], ["Si", 0.0, 0.8333, 0.4437], ["Si", 0.0, 0.3333, 0.4437], ["C", 1.0, 0.5, 0.4298], ["C", 0.1667, 0.8333, 0.4298], ["C", 0.0, 0.0, 0.4298], ["C", 0.1667, 0.3333, 0.4298], ["C", 0.3333, 0.6667, 0.4298], ["C", 0.3333, 0.1667, 0.4298], ["C", 0.5, 0.5, 0.4298], ["C", 0.6667, 0.8333, 0.4298], ["C", 0.5, 1.0, 0.4298], ["C", 0.6667, 0.3333, 0.4298], ["C", 0.8333, 0.6667, 0.4298], ["C", 0.8333, 0.1667, 0.4298], ["Si", 1.0, 0.5, 0.3875], ["Si", 0.1667, 0.8333, 0.3875], ["Si", 0.0, 0.0, 0.3875], ["Si", 0.1667, 0.3333, 0.3875], ["Si", 0.3333, 0.6667, 0.3875], ["Si", 0.3333, 0.1667, 0.3875], ["Si", 0.5, 0.5, 0.3875], ["Si", 0.6667, 0.8333, 0.3875], ["Si", 0.5, 1.0, 0.3875], ["Si", 0.6667, 0.3333, 0.3875], ["Si", 0.8333, 0.6667, 0.3875], ["Si", 0.8333, 0.1667, 0.3875], ["C", 0.1667, 0.6667, 0.3734], ["C", 0.3333, 0.0, 0.3734], ["C", 0.1667, 0.1667, 0.3734], ["C", 0.3333, 0.5, 0.3734], ["C", 0.5, 0.8333, 0.3734], ["C", 0.5, 0.3333, 0.3734], ["C", 0.6667, 0.6667, 0.3734], ["C", 0.8333, 0.0, 0.3734], ["C", 0.6667, 0.1667, 0.3734], ["C", 0.8333, 0.5, 0.3734], ["C", 0.0, 0.8333, 0.3734], ["C", 0.0, 0.3333, 0.3734], ["H", 0.1667, 0.6667, 0.3494], ["H", 0.3333, 0.0, 0.3494], ["H", 0.1667, 0.1667, 0.3494], ["H", 0.3333, 0.5, 0.3494], ["H", 0.5, 0.8333, 0.3494], ["H", 0.5, 0.3333, 0.3494], ["H", 0.6667, 0.6667, 0.3494], ["H", 0.8333, 0.0, 0.3494], ["H", 0.6667, 0.1667, 0.3494], ["H", 0.8333, 0.5, 0.3494], ["H", 0.0, 0.8333, 0.3494], ["H", 0.0, 0.3333, 0.3494], ["Si", 0.9985, 0.5004, 0.9993], ["Si", 0.1651, 0.8333, 0.9998], ["Si", 0.0023, 0.0044, 0.9987], ["Si", 0.1684, 0.3352, 0.9997], ["Si", 0.335, 0.6687, 0.9998], ["Si", 0.3299, 0.166, 0.999], ["Si", 0.4987, 0.5021, 0.0003], ["Si", 0.6677, 0.8356, 0.9999], ["Si", 0.4979, 0.0004, 0.9999], ["Si", 0.6652, 0.3377, 1.0], ["Si", 0.8339, 0.6677, 0.0009], ["Si", 0.8339, 0.1662, 0.0001], ["C", 0.1669, 0.6675, 0.0135], ["C", 0.3318, 0.0003, 0.0135], ["C", 0.1665, 0.1683, 0.0139], ["C", 0.3326, 0.5021, 0.0143], ["C", 0.5008, 0.8354, 0.0137], ["C", 0.4966, 0.3333, 0.0136], ["C", 0.6671, 0.6685, 0.0141], ["C", 0.8343, 0.0003, 0.0139], ["C", 0.6658, 0.1679, 0.0134], ["C", 0.8334, 0.5014, 0.0145], ["C", 0.0005, 0.8362, 0.0136], ["C", 0.0002, 0.3344, 0.0132], ["Si", 0.1666, 0.6667, 0.056], ["Si", 0.333, 0.0001, 0.0561], ["Si", 0.1667, 0.1669, 0.0561], ["Si", 0.3329, 0.5002, 0.0563], ["Si", 0.5002, 0.8337, 0.0562], ["Si", 0.499, 0.3331, 0.056], ["Si", 0.6668, 0.6671, 0.0563], ["Si", 0.8337, 0.9999, 0.0561], ["Si", 0.6665, 0.1668, 0.056], ["Si", 0.8334, 0.5001, 0.0564], ["Si", 0.0002, 0.8341, 0.0561], ["Si", 0.0001, 0.3336, 0.0559], ["C", 0.1667, 0.5, 0.0702], ["C", 0.3333, 0.8333, 0.0702], ["C", 0.1667, 1.0, 0.0702], ["C", 0.3333, 0.3333, 0.0702], ["C", 0.5, 0.6667, 0.0702], ["C", 0.5, 0.1667, 0.0702], ["C", 0.6667, 0.5, 0.0702], ["C", 0.8333, 0.8333, 0.0702], ["C", 0.6667, 1.0, 0.0702], ["C", 0.8333, 0.3333, 0.0702], ["C", 0.0, 0.6667, 0.0702], ["C", 0.0, 0.1667, 0.0702], ["Si", 0.1667, 0.5, 0.1126], ["Si", 0.3333, 0.8333, 0.1126], ["Si", 0.1667, 1.0, 0.1126], ["Si", 0.3333, 0.3333, 0.1126], ["Si", 0.5, 0.6667, 0.1126], ["Si", 0.5, 0.1667, 0.1126], ["Si", 0.6667, 0.5, 0.1126], ["Si", 0.8333, 0.8333, 0.1126], ["Si", 0.6667, 1.0, 0.1126], ["Si", 0.8333, 0.3333, 0.1126], ["Si", 0.0, 0.6667, 0.1126], ["Si", 0.0, 0.1667, 0.1126], ["C", 0.1667, 0.6667, 0.1267], ["C", 0.3333, 0.0, 0.1267], ["C", 0.1667, 0.1667, 0.1267], ["C", 0.3333, 0.5, 0.1267], ["C", 0.5, 0.8333, 0.1267], ["C", 0.5, 0.3333, 0.1267], ["C", 0.6667, 0.6667, 0.1267], ["C", 0.8333, 0.0, 0.1267], ["C", 0.6667, 0.1667, 0.1267], ["C", 0.8333, 0.5, 0.1267], ["C", 0.0, 0.8333, 0.1267], ["C", 0.0, 0.3333, 0.1267], ["Si", 0.1667, 0.6667, 0.1689], ["Si", 0.3333, 0.0, 0.1689], ["Si", 0.1667, 0.1667, 0.1689], ["Si", 0.3333, 0.5, 0.1689], ["Si", 0.5, 0.8333, 0.1689], ["Si", 0.5, 0.3333, 0.1689], ["Si", 0.6667, 0.6667, 0.1689], ["Si", 0.8333, 0.0, 0.1689], ["Si", 0.6667, 0.1667, 0.1689], ["Si", 0.8333, 0.5, 0.1689], ["Si", 0.0, 0.8333, 0.1689], ["Si", 0.0, 0.3333, 0.1689], ["C", 1.0, 0.5, 0.1828], ["C", 0.1667, 0.8333, 0.1828], ["C", 0.0, 0.0, 0.1828], ["C", 0.1667, 0.3333, 0.1828], ["C", 0.3333, 0.6667, 0.1828], ["C", 0.3333, 0.1667, 0.1828], ["C", 0.5, 0.5, 0.1828], ["C", 0.6667, 0.8333, 0.1828], ["C", 0.5, 1.0, 0.1828], ["C", 0.6667, 0.3333, 0.1828], ["C", 0.8333, 0.6667, 0.1828], ["C", 0.8333, 0.1667, 0.1828], ["Si", 1.0, 0.5, 0.2251], ["Si", 0.1667, 0.8333, 0.2251], ["Si", 0.0, 0.0, 0.2251], ["Si", 0.1667, 0.3333, 0.2251], ["Si", 0.3333, 0.6667, 0.2251], ["Si", 0.3333, 0.1667, 0.2251], ["Si", 0.5, 0.5, 0.2251], ["Si", 0.6667, 0.8333, 0.2251], ["Si", 0.5, 1.0, 0.2251], ["Si", 0.6667, 0.3333, 0.2251], ["Si", 0.8333, 0.6667, 0.2251], ["Si", 0.8333, 0.1667, 0.2251], ["C", 0.1667, 0.6667, 0.2392], ["C", 0.3333, 0.0, 0.2392], ["C", 0.1667, 0.1667, 0.2392], ["C", 0.3333, 0.5, 0.2392], ["C", 0.5, 0.8333, 0.2392], ["C", 0.5, 0.3333, 0.2392], ["C", 0.6667, 0.6667, 0.2392], ["C", 0.8333, 0.0, 0.2392], ["C", 0.6667, 0.1667, 0.2392], ["C", 0.8333, 0.5, 0.2392], ["C", 0.0, 0.8333, 0.2392], ["C", 0.0, 0.3333, 0.2392], ["H", 0.1667, 0.6667, 0.2632], ["H", 0.3333, 0.0, 0.2632], ["H", 0.1667, 0.1667, 0.2632], ["H", 0.3333, 0.5, 0.2632], ["H", 0.5, 0.8333, 0.2632], ["H", 0.5, 0.3333, 0.2632], ["H", 0.6667, 0.6667, 0.2632], ["H", 0.8333, 0.0, 0.2632], ["H", 0.6667, 0.1667, 0.2632], ["H", 0.8333, 0.5, 0.2632], ["H", 0.0, 0.8333, 0.2632], ["H", 0.0, 0.3333, 0.2632], ["O", 0.3239, 0.668, 0.6493], ["Sc", 0.691, 0.0255, 0.7312], ["O", 0.7011, 0.0159, 0.8569], ["O", 0.6434, 0.9925, 0.9176], ["O", 0.9402, 0.7344, 0.8354], ["O", 0.8207, 0.9972, 0.6953], ["O", 0.4443, 0.3367, 0.866], ["O", 0.0043, 0.3403, 0.6957], ["O", 0.1791, 0.3386, 0.6486], ["O", 0.6699, 0.8373, 0.9626], ["O", 0.8169, 0.8264, 0.9099], ["O", 0.0198, 0.1694, 0.9133], ["O", 0.5956, 0.8441, 0.8112], ["Ga", 0.1804, 0.1788, 0.9346], ["O", 0.8078, 0.2708, 0.9032], ["Sc", 0.8922, 0.1297, 0.8392], ["O", 0.8108, 0.7705, 0.7861], ["O", 0.6628, 0.8415, 0.648], ["Ga", 0.5479, 0.3869, 0.7445], ["O", 0.67, 0.678, 0.697], ["O", 0.1832, 0.3395, 0.963], ["Sc", 0.6843, 0.1946, 0.9419], ["O", 0.6538, 0.5345, 0.9023], ["O", 0.6611, 0.3288, 0.6499], ["Sc", 0.499, 0.6757, 0.6777], ["Sc", 0.7175, 0.7127, 0.7441], ["Ga", 0.1582, 0.4682, 0.6718], ["Sc", 0.4973, 0.5707, 0.8739], ["O", 0.8302, 0.6867, 0.6507], ["O", 0.4793, 0.0394, 0.8569], ["O", 0.3349, 0.0117, 0.6968], ["Ga", 0.4958, 0.8796, 0.842], ["Ga", 0.0095, 0.3298, 0.9013], ["O", 0.4114, 0.7032, 0.862], ["Ga", 0.8535, 0.8432, 0.6819], ["O", 0.1474, 0.7356, 0.7146], ["O", 0.2527, 0.0499, 0.8262], ["Sc", 0.3819, 0.0612, 0.7905], ["O", 0.0421, 0.6994, 0.7793], ["Ga", 0.5071, 0.1712, 0.681], ["O", 0.934, 0.9806, 0.8262], ["Sc", 0.8426, 0.6041, 0.799], ["O", 0.8286, 0.1565, 0.9636], ["Ga", 0.5048, 0.344, 0.9066], ["O", 0.0081, 0.0201, 0.962], ["O", 0.5294, 0.332, 0.7043], ["Sc", 0.3415, 0.1215, 0.866], ["Ga", 0.3211, 0.5252, 0.7413], ["O", 0.3123, 0.1474, 0.9623], ["Sc", 0.9411, 0.5814, 0.7317], ["O", 0.333, 0.6852, 0.761], ["Ga", 0.7477, 0.8166, 0.8207], ["O", 0.3484, 0.6713, 0.9628], ["O", 0.5133, 0.5196, 0.6494], ["Sc", 0.313, 0.986, 0.9333], ["O", 0.1568, 0.8272, 0.9626], ["O", 0.3422, 0.3536, 0.9184], ["O", 0.1809, 0.5014, 0.9098], ["O", 0.2212, 0.0592, 0.9051], ["Ga", 0.3252, 0.5016, 0.9392], ["O", 0.8217, 0.1737, 0.6479], ["O", 0.6741, 0.6804, 0.8506], ["O", 0.4931, 0.5263, 0.7469], ["Sc", 0.0226, 0.1801, 0.7148], ["Ga", 0.6718, 0.0063, 0.6695], ["O", 0.5705, 0.0473, 0.7675], ["Ga", 0.8432, 0.3313, 0.6768], ["O", 0.9854, 0.6716, 0.9051], ["O", 0.4903, 0.9965, 0.9625], ["O", 0.0051, 0.9856, 0.6505], ["O", 0.5169, 0.1749, 0.9103], ["Ga", 0.0095, 0.3258, 0.7704], ["O", 0.3514, 0.1726, 0.6491], ["Sc", 0.855, 0.7046, 0.8797], ["O", 0.0099, 0.4895, 0.6496], ["Ga", 0.1902, 0.0303, 0.6687], ["O", 0.4886, 0.659, 0.9164], ["O", 0.0143, 0.3142, 0.8601], ["O", 0.1633, 0.3443, 0.7469], ["O", 0.7446, 0.5347, 0.7537], ["Sc", 0.6739, 0.505, 0.6771], ["Ga", 0.4845, 0.8236, 0.9344], ["Sc", 0.144, 0.9192, 0.7283], ["O", 0.5001, 0.5159, 0.9641], ["O", 0.8808, 0.232, 0.8038], ["Ga", 0.995, 0.6597, 0.9443], ["O", 0.9955, 0.5072, 0.9629], ["Ga", 0.201, 0.679, 0.7903], ["O", 0.7933, 0.4172, 0.8172], ["Sc", 0.9941, 0.4538, 0.8341], ["O", 0.3574, 0.8542, 0.8053], ["O", 0.9232, 0.7961, 0.7191], ["Sc", 0.6723, 0.6645, 0.9376], ["Sc", 0.8442, 0.0019, 0.9325], ["O", 0.2005, 0.9904, 0.7692], ["O", 0.5157, 0.8645, 0.695], ["O", 0.8348, 0.4838, 0.6952], ["Sc", 0.0605, 0.9069, 0.809], ["O", 0.8381, 0.668, 0.9639], ["O", 0.3068, 0.564, 0.7003], ["Sc", 0.3063, 0.8146, 0.6843], ["O", 0.6298, 0.8359, 0.7491], ["O", 0.1207, 0.4854, 0.7983], ["Ga", 0.5038, 0.846, 0.7765], ["O", 0.1803, 0.8552, 0.65], ["Sc", 0.7278, 0.2728, 0.7834], ["Ga", 0.2424, 0.6676, 0.885], ["O", 0.8883, 0.1404, 0.748], ["O", 0.6631, 0.3406, 0.9638], ["O", 0.3334, 0.8266, 0.9115], ["O", 0.5066, 0.0116, 0.6487], ["O", 0.1283, 0.0725, 0.7038], ["O", 0.1252, 0.6323, 0.8534], ["Ga", 0.6392, 0.1048, 0.8845], ["O", 0.8907, 0.3965, 0.7553], ["O", 0.6748, 0.1622, 0.6954], ["O", 0.5237, 0.264, 0.7753]]}, "structure_after_r2scan": {"lattice_angstrom": [[9.228, 5.328, 0.0], [-9.228, 5.328, 0.0], [0.0, 0.0, 44.734]], "sites_fractional": [["Si", 0.0016, 0.4984, 0.6132], ["Si", 0.1676, 0.8356, 0.6131], ["Si", 0.9994, 0.997, 0.6133], ["Si", 0.1682, 0.3322, 0.6127], ["Si", 0.3311, 0.6668, 0.6122], ["Si", 0.3377, 0.1691, 0.6123], ["Si", 0.5008, 0.5026, 0.6128], ["Si", 0.6654, 0.8331, 0.6113], ["Si", 0.4996, 0.002, 0.6119], ["Si", 0.6654, 0.3312, 0.6125], ["Si", 0.8341, 0.6714, 0.6141], ["Si", 0.8333, 0.1686, 0.6116], ["C", 0.1654, 0.6677, 0.5992], ["C", 0.3337, 0.001, 0.5983], ["C", 0.1672, 0.1647, 0.5995], ["C", 0.3337, 0.5011, 0.5987], ["C", 0.4985, 0.8338, 0.5985], ["C", 0.5014, 0.3357, 0.5988], ["C", 0.6677, 0.6679, 0.5984], ["C", 0.8345, 0.0007, 0.5991], ["C", 0.6664, 0.1673, 0.5978], ["C", 0.8338, 0.5013, 0.6005], ["C", 0.0005, 0.833, 0.5988], ["C", 0.0012, 0.3331, 0.5983], ["Si", 0.1662, 0.6668, 0.5566], ["Si", 0.3332, 1.0, 0.5563], ["Si", 0.1665, 0.1659, 0.5567], ["Si", 0.3335, 0.5003, 0.5565], ["Si", 0.4993, 0.8331, 0.5562], ["Si", 0.5002, 0.3337, 0.5564], ["Si", 0.6669, 0.6667, 0.5564], ["Si", 0.834, 0.0001, 0.5565], ["Si", 0.6664, 0.1668, 0.556], ["Si", 0.8335, 0.5004, 0.5571], ["Si", 0.9999, 0.833, 0.5566], ["Si", 0.0002, 0.3332, 0.5563], ["C", 0.1667, 0.5, 0.5424], ["C", 0.3333, 0.8333, 0.5424], ["C", 0.1667, 1.0, 0.5424], ["C", 0.3333, 0.3333, 0.5424], ["C", 0.5, 0.6667, 0.5424], ["C", 0.5, 0.1667, 0.5424], ["C", 0.6667, 0.5, 0.5424], ["C", 0.8333, 0.8333, 0.5424], ["C", 0.6667, 1.0, 0.5424], ["C", 0.8333, 0.3333, 0.5424], ["C", 0.0, 0.6667, 0.5424], ["C", 0.0, 0.1667, 0.5424], ["Si", 0.1667, 0.5, 0.5], ["Si", 0.3333, 0.8333, 0.5], ["Si", 0.1667, 1.0, 0.5], ["Si", 0.3333, 0.3333, 0.5], ["Si", 0.5, 0.6667, 0.5], ["Si", 0.5, 0.1667, 0.5], ["Si", 0.6667, 0.5, 0.5], ["Si", 0.8333, 0.8333, 0.5], ["Si", 0.6667, 1.0, 0.5], ["Si", 0.8333, 0.3333, 0.5], ["Si", 0.0, 0.6667, 0.5], ["Si", 0.0, 0.1667, 0.5], ["C", 0.1667, 0.6667, 0.4859], ["C", 0.3333, 0.0, 0.4859], ["C", 0.1667, 0.1667, 0.4859], ["C", 0.3333, 0.5, 0.4859], ["C", 0.5, 0.8333, 0.4859], ["C", 0.5, 0.3333, 0.4859], ["C", 0.6667, 0.6667, 0.4859], ["C", 0.8333, 0.0, 0.4859], ["C", 0.6667, 0.1667, 0.4859], ["C", 0.8333, 0.5, 0.4859], ["C", 0.0, 0.8333, 0.4859], ["C", 0.0, 0.3333, 0.4859], ["Si", 0.1667, 0.6667, 0.4437], ["Si", 0.3333, 0.0, 0.4437], ["Si", 0.1667, 0.1667, 0.4437], ["Si", 0.3333, 0.5, 0.4437], ["Si", 0.5, 0.8333, 0.4437], ["Si", 0.5, 0.3333, 0.4437], ["Si", 0.6667, 0.6667, 0.4437], ["Si", 0.8333, 0.0, 0.4437], ["Si", 0.6667, 0.1667, 0.4437], ["Si", 0.8333, 0.5, 0.4437], ["Si", 0.0, 0.8333, 0.4437], ["Si", 0.0, 0.3333, 0.4437], ["C", 1.0, 0.5, 0.4298], ["C", 0.1667, 0.8333, 0.4298], ["C", 0.0, 0.0, 0.4298], ["C", 0.1667, 0.3333, 0.4298], ["C", 0.3333, 0.6667, 0.4298], ["C", 0.3333, 0.1667, 0.4298], ["C", 0.5, 0.5, 0.4298], ["C", 0.6667, 0.8333, 0.4298], ["C", 0.5, 1.0, 0.4298], ["C", 0.6667, 0.3333, 0.4298], ["C", 0.8333, 0.6667, 0.4298], ["C", 0.8333, 0.1667, 0.4298], ["Si", 1.0, 0.5, 0.3875], ["Si", 0.1667, 0.8333, 0.3875], ["Si", 0.0, 0.0, 0.3875], ["Si", 0.1667, 0.3333, 0.3875], ["Si", 0.3333, 0.6667, 0.3875], ["Si", 0.3333, 0.1667, 0.3875], ["Si", 0.5, 0.5, 0.3875], ["Si", 0.6667, 0.8333, 0.3875], ["Si", 0.5, 1.0, 0.3875], ["Si", 0.6667, 0.3333, 0.3875], ["Si", 0.8333, 0.6667, 0.3875], ["Si", 0.8333, 0.1667, 0.3875], ["C", 0.1667, 0.6667, 0.3734], ["C", 0.3333, 0.0, 0.3734], ["C", 0.1667, 0.1667, 0.3734], ["C", 0.3333, 0.5, 0.3734], ["C", 0.5, 0.8333, 0.3734], ["C", 0.5, 0.3333, 0.3734], ["C", 0.6667, 0.6667, 0.3734], ["C", 0.8333, 0.0, 0.3734], ["C", 0.6667, 0.1667, 0.3734], ["C", 0.8333, 0.5, 0.3734], ["C", 0.0, 0.8333, 0.3734], ["C", 0.0, 0.3333, 0.3734], ["H", 0.1667, 0.6667, 0.3494], ["H", 0.3333, 0.0, 0.3494], ["H", 0.1667, 0.1667, 0.3494], ["H", 0.3333, 0.5, 0.3494], ["H", 0.5, 0.8333, 0.3494], ["H", 0.5, 0.3333, 0.3494], ["H", 0.6667, 0.6667, 0.3494], ["H", 0.8333, 0.0, 0.3494], ["H", 0.6667, 0.1667, 0.3494], ["H", 0.8333, 0.5, 0.3494], ["H", 0.0, 0.8333, 0.3494], ["H", 0.0, 0.3333, 0.3494], ["Si", 0.9984, 0.4981, 0.9995], ["Si", 0.1645, 0.8307, 0.0002], ["Si", 0.0016, 0.0016, 0.9991], ["Si", 0.168, 0.3324, 0.9999], ["Si", 0.3344, 0.6659, 1.0], ["Si", 0.3294, 0.1635, 0.9992], ["Si", 0.4981, 0.4992, 0.0006], ["Si", 0.6672, 0.8327, 0.0], ["Si", 0.4977, 0.9981, 0.0], ["Si", 0.6651, 0.3346, 0.9999], ["Si", 0.8334, 0.665, 0.0012], ["Si", 0.8332, 0.1637, 0.0], ["C", 0.1668, 0.6654, 0.0136], ["C", 0.3317, 0.9982, 0.0136], ["C", 0.1663, 0.166, 0.014], ["C", 0.3321, 0.4997, 0.0144], ["C", 0.5005, 0.8332, 0.0137], ["C", 0.4968, 0.3311, 0.0135], ["C", 0.6667, 0.6661, 0.0141], ["C", 0.8337, 0.9982, 0.0139], ["C", 0.6656, 0.1657, 0.0135], ["C", 0.8327, 0.4988, 0.0145], ["C", 1.0, 0.8338, 0.0138], ["C", 0.9999, 0.3319, 0.0131], ["Si", 0.1667, 0.6663, 0.056], ["Si", 0.3329, 0.9997, 0.056], ["Si", 0.1666, 0.1665, 0.0561], ["Si", 0.3328, 0.4998, 0.0563], ["Si", 0.5001, 0.8334, 0.0561], ["Si", 0.499, 0.3326, 0.0559], ["Si", 0.6668, 0.6666, 0.0563], ["Si", 0.8335, 0.9995, 0.0561], ["Si", 0.6664, 0.1664, 0.0559], ["Si", 0.8332, 0.4996, 0.0563], ["Si", 0.0001, 0.8337, 0.0561], ["Si", 1.0, 0.3331, 0.0558], ["C", 0.1667, 0.5, 0.0702], ["C", 0.3333, 0.8333, 0.0702], ["C", 0.1667, 1.0, 0.0702], ["C", 0.3333, 0.3333, 0.0702], ["C", 0.5, 0.6667, 0.0702], ["C", 0.5, 0.1667, 0.0702], ["C", 0.6667, 0.5, 0.0702], ["C", 0.8333, 0.8333, 0.0702], ["C", 0.6667, 1.0, 0.0702], ["C", 0.8333, 0.3333, 0.0702], ["C", 0.0, 0.6667, 0.0702], ["C", 0.0, 0.1667, 0.0702], ["Si", 0.1667, 0.5, 0.1126], ["Si", 0.3333, 0.8333, 0.1126], ["Si", 0.1667, 1.0, 0.1126], ["Si", 0.3333, 0.3333, 0.1126], ["Si", 0.5, 0.6667, 0.1126], ["Si", 0.5, 0.1667, 0.1126], ["Si", 0.6667, 0.5, 0.1126], ["Si", 0.8333, 0.8333, 0.1126], ["Si", 0.6667, 1.0, 0.1126], ["Si", 0.8333, 0.3333, 0.1126], ["Si", 0.0, 0.6667, 0.1126], ["Si", 0.0, 0.1667, 0.1126], ["C", 0.1667, 0.6667, 0.1267], ["C", 0.3333, 0.0, 0.1267], ["C", 0.1667, 0.1667, 0.1267], ["C", 0.3333, 0.5, 0.1267], ["C", 0.5, 0.8333, 0.1267], ["C", 0.5, 0.3333, 0.1267], ["C", 0.6667, 0.6667, 0.1267], ["C", 0.8333, 0.0, 0.1267], ["C", 0.6667, 0.1667, 0.1267], ["C", 0.8333, 0.5, 0.1267], ["C", 0.0, 0.8333, 0.1267], ["C", 0.0, 0.3333, 0.1267], ["Si", 0.1667, 0.6667, 0.1689], ["Si", 0.3333, 0.0, 0.1689], ["Si", 0.1667, 0.1667, 0.1689], ["Si", 0.3333, 0.5, 0.1689], ["Si", 0.5, 0.8333, 0.1689], ["Si", 0.5, 0.3333, 0.1689], ["Si", 0.6667, 0.6667, 0.1689], ["Si", 0.8333, 0.0, 0.1689], ["Si", 0.6667, 0.1667, 0.1689], ["Si", 0.8333, 0.5, 0.1689], ["Si", 0.0, 0.8333, 0.1689], ["Si", 0.0, 0.3333, 0.1689], ["C", 1.0, 0.5, 0.1828], ["C", 0.1667, 0.8333, 0.1828], ["C", 0.0, 0.0, 0.1828], ["C", 0.1667, 0.3333, 0.1828], ["C", 0.3333, 0.6667, 0.1828], ["C", 0.3333, 0.1667, 0.1828], ["C", 0.5, 0.5, 0.1828], ["C", 0.6667, 0.8333, 0.1828], ["C", 0.5, 1.0, 0.1828], ["C", 0.6667, 0.3333, 0.1828], ["C", 0.8333, 0.6667, 0.1828], ["C", 0.8333, 0.1667, 0.1828], ["Si", 1.0, 0.5, 0.2251], ["Si", 0.1667, 0.8333, 0.2251], ["Si", 0.0, 0.0, 0.2251], ["Si", 0.1667, 0.3333, 0.2251], ["Si", 0.3333, 0.6667, 0.2251], ["Si", 0.3333, 0.1667, 0.2251], ["Si", 0.5, 0.5, 0.2251], ["Si", 0.6667, 0.8333, 0.2251], ["Si", 0.5, 1.0, 0.2251], ["Si", 0.6667, 0.3333, 0.2251], ["Si", 0.8333, 0.6667, 0.2251], ["Si", 0.8333, 0.1667, 0.2251], ["C", 0.1667, 0.6667, 0.2392], ["C", 0.3333, 0.0, 0.2392], ["C", 0.1667, 0.1667, 0.2392], ["C", 0.3333, 0.5, 0.2392], ["C", 0.5, 0.8333, 0.2392], ["C", 0.5, 0.3333, 0.2392], ["C", 0.6667, 0.6667, 0.2392], ["C", 0.8333, 0.0, 0.2392], ["C", 0.6667, 0.1667, 0.2392], ["C", 0.8333, 0.5, 0.2392], ["C", 0.0, 0.8333, 0.2392], ["C", 0.0, 0.3333, 0.2392], ["H", 0.1667, 0.6667, 0.2632], ["H", 0.3333, 0.0, 0.2632], ["H", 0.1667, 0.1667, 0.2632], ["H", 0.3333, 0.5, 0.2632], ["H", 0.5, 0.8333, 0.2632], ["H", 0.5, 0.3333, 0.2632], ["H", 0.6667, 0.6667, 0.2632], ["H", 0.8333, 0.0, 0.2632], ["H", 0.6667, 0.1667, 0.2632], ["H", 0.8333, 0.5, 0.2632], ["H", 0.0, 0.8333, 0.2632], ["H", 0.0, 0.3333, 0.2632], ["O", 0.3224, 0.6642, 0.6495], ["Sc", 0.6854, 0.0126, 0.731], ["O", 0.7002, 0.0015, 0.8564], ["O", 0.6409, 0.9837, 0.9175], ["O", 0.9335, 0.7159, 0.8349], ["O", 0.8165, 0.9872, 0.6954], ["O", 0.4399, 0.3229, 0.866], ["O", 0.9999, 0.3346, 0.6962], ["O", 0.1748, 0.3318, 0.6488], ["O", 0.6691, 0.8315, 0.9627], ["O", 0.8144, 0.8172, 0.9101], ["O", 0.0189, 0.1609, 0.9137], ["O", 0.5859, 0.8229, 0.8113], ["Ga", 0.1804, 0.173, 0.9349], ["O", 0.8066, 0.2594, 0.902], ["Sc", 0.8922, 0.1148, 0.8389], ["O", 0.7984, 0.7487, 0.7863], ["O", 0.6599, 0.8358, 0.6482], ["Ga", 0.5453, 0.3729, 0.7444], ["O", 0.6646, 0.6683, 0.6971], ["O", 0.1836, 0.3343, 0.9632], ["Sc", 0.683, 0.1885, 0.9412], ["O", 0.6508, 0.5246, 0.9027], ["O", 0.6596, 0.3232, 0.6499], ["Sc", 0.495, 0.6674, 0.6773], ["Sc", 0.7119, 0.6985, 0.744], ["Ga", 0.1533, 0.4601, 0.6719], ["Sc", 0.491, 0.5601, 0.8746], ["O", 0.828, 0.6814, 0.651], ["O", 0.4769, 0.0241, 0.8569], ["O", 0.3319, 0.0044, 0.6969], ["Ga", 0.4917, 0.8641, 0.842], ["Ga", 0.0093, 0.3196, 0.9007], ["O", 0.4037, 0.6896, 0.8624], ["Ga", 0.8485, 0.8332, 0.6817], ["O", 0.1447, 0.7266, 0.7143], ["O", 0.248, 0.0328, 0.8266], ["Sc", 0.3775, 0.0476, 0.7909], ["O", 0.0361, 0.6857, 0.7783], ["Ga", 0.5038, 0.163, 0.6806], ["O", 0.9278, 0.962, 0.8256], ["Sc", 0.837, 0.5867, 0.7985], ["O", 0.8255, 0.1511, 0.9634], ["Ga", 0.5023, 0.334, 0.9061], ["O", 0.0065, 0.0146, 0.9624], ["O", 0.5261, 0.3223, 0.704], ["Sc", 0.3396, 0.1081, 0.8664], ["Ga", 0.3183, 0.5099, 0.7407], ["O", 0.3113, 0.1428, 0.9624], ["Sc", 0.938, 0.5688, 0.7315], ["O", 0.3298, 0.6698, 0.7603], ["Ga", 0.7405, 0.7992, 0.8208], ["O", 0.3482, 0.6665, 0.9629], ["O", 0.5108, 0.5133, 0.6493], ["Sc", 0.3133, 0.9802, 0.9341], ["O", 0.156, 0.8237, 0.9628], ["O", 0.3422, 0.3477, 0.9183], ["O", 0.1788, 0.4911, 0.9102], ["O", 0.2208, 0.0518, 0.9054], ["Ga", 0.3247, 0.4949, 0.9397], ["O", 0.8197, 0.1678, 0.6482], ["O", 0.6688, 0.6692, 0.8515], ["O", 0.4894, 0.5115, 0.7473], ["Sc", 0.0168, 0.1702, 0.714], ["Ga", 0.6685, 0.9996, 0.6694], ["O", 0.5685, 0.0329, 0.7682], ["Ga", 0.8395, 0.3241, 0.6765], ["O", 0.9817, 0.6644, 0.9057], ["O", 0.4908, 0.9936, 0.9626], ["O", 0.0032, 0.9824, 0.6506], ["O", 0.5151, 0.1656, 0.9097], ["Ga", 0.0061, 0.3133, 0.7703], ["O", 0.3483, 0.1681, 0.6494], ["Sc", 0.8494, 0.692, 0.88], ["O", 0.008, 0.4848, 0.6499], ["Ga", 0.1869, 0.0251, 0.6686], ["O", 0.4874, 0.6523, 0.9165], ["O", 0.0151, 0.2998, 0.8597], ["O", 0.1589, 0.3308, 0.747], ["O", 0.741, 0.521, 0.7531], ["Sc", 0.6692, 0.4965, 0.6767], ["Ga", 0.4824, 0.8159, 0.9344], ["Sc", 0.1396, 0.9079, 0.7281], ["O", 0.498, 0.5109, 0.9644], ["O", 0.8795, 0.2177, 0.8037], ["Ga", 0.9944, 0.6562, 0.9448], ["O", 0.9957, 0.5043, 0.9632], ["Ga", 0.1961, 0.6656, 0.7884], ["O", 0.7881, 0.4002, 0.8169], ["Sc", 0.9894, 0.4391, 0.8343], ["O", 0.3504, 0.8388, 0.8045], ["O", 0.9188, 0.7873, 0.7191], ["Sc", 0.6705, 0.6563, 0.9379], ["Sc", 0.8428, 0.9933, 0.9331], ["O", 0.1968, 0.9764, 0.7693], ["O", 0.5121, 0.8564, 0.695], ["O", 0.8302, 0.4756, 0.695], ["Sc", 0.0566, 0.8896, 0.8089], ["O", 0.837, 0.6641, 0.9642], ["O", 0.3044, 0.5499, 0.7], ["Sc", 0.3036, 0.8092, 0.6836], ["O", 0.6264, 0.8233, 0.7489], ["O", 0.1154, 0.4744, 0.7982], ["Ga", 0.4993, 0.8307, 0.7764], ["O", 0.1774, 0.8511, 0.6501], ["Sc", 0.7246, 0.2565, 0.7832], ["Ga", 0.2364, 0.6576, 0.886], ["O", 0.8832, 0.1297, 0.7476], ["O", 0.6632, 0.3335, 0.9637], ["O", 0.3297, 0.818, 0.9119], ["O", 0.5042, 0.0069, 0.6489], ["O", 0.125, 0.064, 0.7041], ["O", 0.1141, 0.6131, 0.8552], ["Ga", 0.639, 0.0917, 0.8838], ["O", 0.8877, 0.385, 0.7556], ["O", 0.6714, 0.1538, 0.6957], ["O", 0.5215, 0.2501, 0.7751]]}, "definitions": "The barrier for holes is the channel's valence edge less the insulator's, and that for electrons is the insulator's conduction edge less the channel's. By our own rule, the glass's valence edge passes over one filled level for every 20 anions, which in oxides usually puts it 0.2 to 0.7 eV under the highest, and with nitrogen can put it further. Its conduction edge passes over up to as many empty levels that are spread over fewer than ten atoms.", "run_times": ["r²SCAN and HSE06 on the channel's crystal (8 atoms): 8 s on 16 vCPUs (Intel Xeon).", "melt, quench and vibrations of the glass with PET-MAD, 6 runs (115 atoms): 1,742 to 2,979 s each on 4 vCPUs (AMD EPYC, Intel Xeon).", "r²SCAN relaxation of the glass in the DFT code, 6 runs (115 atoms): 110 to 466 s each on 16 vCPUs (AMD EPYC, Intel Xeon).", "levels of the glass in the DFT code, once with HSE06 and twice with dielectric-dependent PBE0, 6 runs (115 atoms): 327 to 579 s each on 16 vCPUs (AMD EPYC).", "melt and quench of the insulator on the channel with PET-MAD, 10 runs (285 atoms): 1,479 to 2,262 s each on 16 vCPUs (AMD EPYC).", "r²SCAN relaxation of the stack in the DFT code, 10 runs (381 atoms): 180 to 506 s each on 16 vCPUs (AMD EPYC, Intel Xeon)."]}